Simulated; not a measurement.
{"formula": "YbOBr", "space_group": "P4/nmm", "property": "dielectric response", "method": {"name": "PBEsol+U (U = 5.4 eV on Yb) perturbation theory, at 0 K, in its magnetic order", "program": "dft", "known_error": "In our tests of PBEsol on magnetic insulators, nearly all with a U, the electronic permittivity was typically 17% above the measured one (17 crystals, whose mean errors ran from 5 to 40%), and the static one typically 15% off, mostly too high, and at worst by about 43% (19, many measured at room temperature), but no tested crystal was made of layers or chains."}, "notes": ["The indices and the reflectance, at normal incidence, hold well below the gap and above the vibrations, and the polarisability is by Clausius and Mossotti's relation. A single permittivity is a mean over directions, and the single index and the reflectance follow from the mean electronic permittivity. The principal indices are listed lowest first, and the birefringence is their spread.", "Tensors have x along a and y in the plane of a and b, and a Born tensor is that of the atom at its site's listed position, with a row for each direction of the field.", "The listed frequencies are harmonic, at Γ and transverse, with each degenerate set given once. Stability away from Γ wasn't calculated.", "The remaining notes are on the crystal's structure and ground state.", "r²SCAN binds trivalent Yb too weakly, by about 0.6 eV for each Yb atom beyond its usual error, and divalent YbCl₂ by 0.4, in our tests against measurement. It also puts Yb's filled 4f levels too high, which narrows the gap of a compound of divalent Yb or closes it.", "The ground state's two gaps alone don't show whether spin–orbit coupling has inverted the bands.", "Beside the open 4f shell of trivalent Ce, Eu or Yb, the gap in r²SCAN+rVV10 usually opens at the 4f levels, and was 4 to 8 times too narrow in our tests on five oxides.", "r²SCAN+rVV10 can choose the wrong magnetic order, or give one to a crystal that really has none."], "caution": "Some of these results are doubtful; see the notes after them.", "structure": {"origin_choice": 2, "cell": {"a": 3.746, "c": 8.318}, "sites": [["Yb", "2c", 0.25, 0.25, 0.1362], ["O", "2a", 0.75, 0.25, 0], ["Br", "2c", 0.25, 0.25, 0.6687]], "relaxed_in": "r²SCAN+rVV10", "starting_structure": "a measured one from the Crystallography Open Database"}, "values": {"static_permittivity": 15.4, "electronic_permittivity": 4.55, "ionic_permittivity": 10.8, "refractive_index": 2.13, "principal_refractive_indices": [1.945, 2.221, 2.221], "birefringence": 0.277, "reflectance_below_the_gap": 0.131, "electronic_polarisability_Å3_per_formula_unit": 7.69, "static_permittivity_tensor": [[20.4, 0, 0], [0, 20.4, 0], [0, 0, 5.39]], "electronic_permittivity_tensor": [[4.93, 0, 0], [0, 4.93, 0], [0, 0, 3.78]], "born_charges_e": [{"site": "Yb", "mean": 3.73, "tensor": [[4.33, 0, 0], [0, 4.33, 0], [0, 0, 2.54]]}, {"site": "O", "mean": -2.47, "tensor": [[-2.83, 0, 0], [0, -2.83, 0], [0, 0, -1.76]]}, {"site": "Br", "mean": -1.26, "tensor": [[-1.5, 0, 0], [0, -1.5, 0], [0, 0, -0.78]]}], "infrared_active_frequencies_cm-1": [62, 130, 387, 529], "permittivity_that_each_adds": [8.16, 0.32, 2.13, 0.22], "other_optical_frequencies_cm-1": [61, 111, 117, 185, 397, 557], "highest_polar_longitudinal_frequency_cm-1": 573}, "ground_state": {"method": "r²SCAN+rVV10", "program": "dft", "energy_above_hull_meV_per_atom": 5, "magnetic_order": "ferromagnetic", "kind_of_order_is_decided_in_this_method": false}, "notes_on_the_results": {"notes": ["In r²SCAN+rVV10 the gap is under 0.3 eV, so the crystal was relaxed again in PBEsol+U, with a U of 5.4 eV on Yb. These results are for that crystal, and the structure that is given is the one from which it began. The new cell is 1.8% larger, and its gap on the k-mesh is 0.97 eV.", "The least direct gap is only 0.97 eV in PBEsol+U, whose gaps are usually too narrow, so the electronic permittivity and the figures that grow with it may be too large. In our tests r²SCAN's ε∞ was 7% above measurement in GaAs, but 29% in Cu₂O, whose band edge has d states.", "Of the 10.8 that the ions add to the mean permittivity, 8.16 comes from the vibration at 62 cm⁻¹ (kinetic energy 70% Br and 29% Yb) and 2.13 from that at 387 cm⁻¹ (93% O). The polar vibrations' mean frequency, weighted by what each adds and taken over inverse squares, is 71 cm⁻¹.", "The lowest optical vibration's kinetic energy is 100% Br, and the highest one's 99% O.", "Spin–orbit coupling may invert the bands, and these values, which leave it out, could then be far off.", "With so narrow a gap the electronic permittivity can be far off.", "The structure's symmetry forbids piezoelectricity.", "The remaining notes are on the crystal's structure and ground state.", "The crystal lies 5 meV per atom above another structure of this formula, one built by analogy with a form of YbOCl, in space group R-3m.", "The magnetic order is undecided, since the lowest states are too close to rank with confidence."]}, "run_times": {"this_property": ["PBEsol+U single point, 5 runs (6 atoms, spin-polarised): from 4 s (75 k-points, light settings) to 23 s (512 k-points) on 4 vCPUs (AMD EPYC), summing to 49 s.", "PBEsol+U search for the lowest filling of the orbitals, 2 runs (6 atoms, spin-polarised, light settings): 4 s (18 k-points) and 34 s (32 k-points) on 4 vCPUs (AMD EPYC).", "PBEsol+U relaxation, 2 runs (6 atoms, spin-polarised): 25 s (294 k-points, 2 steps) and 83 s (192 k-points, 11 steps) on 4 vCPUs (AMD EPYC).", "PBEsol+U single point with band energies, 2 runs (6 atoms, 294 k-points, spin-polarised): 14 s (bands at 6 k-points) and 24 s (bands at 122 k-points) on 4 vCPUs (AMD EPYC).", "PBEsol+U DFPT Γ-point phonons, permittivity and Born charges with their ground state (6 atoms, 196 k-points, 784-point k-mesh for the field's response in a reduced basis, 2,592-point k-mesh for the sum of the electric susceptibility, spin-polarised): 2.7 min on 16 vCPUs (AMD EPYC).", "Together these used 59 vCPU-minutes."]}}